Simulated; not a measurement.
{"material": "HfO2 with Sr on 3.12% of the cation sites and compensating vacancies on 1.56% of the O sites, as a (111) film at -2% biaxial strain", "series": ["Fluorite oxides with 1 Sr on cation sites and 1 anion vacancy, in a cell of 32 formula units, as a (111) film at -2% strain: the host changes", "HfO2 with 1 Sr on cation sites and 1 anion vacancy, in a cell of 32 formula units, as a (111) film: the strain changes", "HfO2 with 1 X on cation sites and 1 anion vacancy, in a cell of 32 formula units, as a (111) film at -2% strain: the element X changes", "HfO2 with n Sr on cation sites and n anion vacancies, in a cell of 32 formula units, as a (111) film at -2% strain: the number n changes"], "method": "Plane-wave PAW DFT in our DFT code, with static nuclei, in a neutral periodic cell of 32 formula units, Hf31SrO63. Structures were searched with the learned potential PET-MAD, which also proposed the steps, and relaxed on r²SCAN+rVV10's forces at the k-point (¼, ¼, ¼). Values in r²SCAN, PBEsol and LDA are each relaxed again in that functional, on its own lattice, and HSE06's are single points on the r²SCAN+rVV10 structures. Energies, gaps and charges are taken on four k-points that include Γ, after a search for lower electronic states, which also tries spin in the main method, and in the others if the gap is narrow. A gap is between the last filled and the first empty level there, a defect's included. The smooth cutoff is centred at 570 eV, or 510 eV in HSE06. The film is a bulk cell with no surfaces, whose plane is held at this strain from the same composition's stress-free polar phase (positive is tensile). It can stretch and shear out of that plane. The polar phase's long axis is a, its polar and spacer layers alternate along b, and its polar axis is c. Space groups are those of the pure oxides. The starting state was tested for a plateau by relaxing its atoms further, towards 0.001 eV/Å, and then its cell if they moved, and any fall of over 0.5 meV per formula unit was kept. The reversed states and any minimum on a route weren't tested so. The cations are in one fixed quasi-random arrangement. Coordinations are Hoppe's effective ones, with their weighted bond lengths. The dopants' and vacancies' sites aren't searched again in the reversed state, so it can differ in energy. Uniform reversal is a climbing elastic band on which the rows of anions along c are held in step, as is the ions' net shift along a and b. The atoms are otherwise free. A barrier is its top over the starting state. That top wasn't tested for a second unstable direction, so a lower way may lie beside it. The polarisation is half the charge that a reversal moves along c, by Berry phases. Those phases, and the images' and the reversed state's energies, are at (¼, ¼, ¼). The steepest slope is the field along c at which the band's own path would run downhill throughout. Nothing is relaxed in a field, so it only estimates the intrinsic coercive field. Real films switch by nuclei and moving walls, at lower fields. The free path holds no atoms, and its barrier depends on the cell's size. It was searched with PET-MAD, on which its way between the saddles rests. The other methods have only the saddle that is highest in the main one.", "known_errors": ["The checks against measurements give mean differences, for r²SCAN+rVV10 unless another method is named. Our marks were set beforehand. A value's is in brackets, and changes between compositions or stresses have to be within 50% of their size, with 80% going the right way.", "The polarisation by the tetragonal route, against spontaneous ones inferred from Y-doped HfO2 films: 12% off on 3 values (mark 20%). This met our marks.", "That polarisation, against √3 times the remanent one of (111) HfO2 films with Ce, Y or Zr: 2.1 times as large on 5 values (mark 20%); the changes are 46% off; 2 of 2 go the right way. This missed our marks. A remanent value counts only the part of a film that is polar and switches.", "The steepest slope of a uniform reversal's energy against its polarisation, on the route where it's least, against the coercive fields along c of (111) HfO2 films with Ce, Y or Zr: 7.7 times as large on 5 values (mark 50%). This missed our marks. Films switch by nuclei and moving walls.", "Barriers have no measured values. Other dopants weren't checked, nor the effects of vacancies or strain.", "VASP's r²SCAN+rVV10 differs by 4% on 22 barriers (of 74 meV per formula unit on average).", "In undoped crystals, on 24 barriers (of 106 meV per formula unit on average), the differences from the RPA are 5% for r²SCAN+rVV10, 7% for r²SCAN, 5% for PBEsol, 9% for LDA and 12% for HSE06.", "The free path is searched twice, the second time harder, and the lower sound one is kept. ", "Our DFT code warns that the Berry phases' mesh is coarse, but 2×2×4 k-points changed 15 polarisations by 0.3% at most.", "Another quasi-random arrangement of the dopants changed 48 uniform barriers by 11% on average, and 37 meV per formula unit at most."], "starting_state": {"r²SCAN+rVV10": {"a_b_c_A": [5.198, 4.986, 5.031], "angles_deg": [88.5, 88.6, 88.6], "volume_per_cation_site_A3": 32.57, "by_element": {"Sr": {"coordination": 6.2, "bond_A": 2.42, "bader_charge_e": 1.58}, "Hf": {"coordination": 6.7, "bond_A": 2.114, "bader_charge_e": 2.72}, "O": {"coordination": 3.4, "bond_A": 2.115, "bader_charge_e": -1.36}}, "mean_anion_shifts_from_fluorite_A": {"tetragonal_along_a": 0.343, "polar_along_c": 0.296, "antipolar_along_c": 0.295}, "mean_stress_in_the_plane_GPa": -8.5}, "gap_eV": {"r²SCAN+rVV10": 4.17, "HSE06": 5.3}}, "uniform_reversal": {"by the tetragonal structure": {"motion": "The threefold oxygens go back through their fluorite sites, and the same layers end polar.", "barrier_meV_per_formula_unit": {"r²SCAN+rVV10": 62.7, "r²SCAN": 56.9, "PBEsol": 54.8, "LDA": 60.1, "HSE06": 45.0}, "polarisation_uC_per_cm2": {"r²SCAN+rVV10": 53.1, "r²SCAN": 51.2, "PBEsol": 53.2, "LDA": 55.6}, "steepest_slope_as_a_field_there_and_back_MV_per_cm": {"r²SCAN+rVV10": [17.9, 9.3], "r²SCAN": [20.8, 9.3], "PBEsol": [19.2, 9.6], "LDA": [16.9, 8.8]}, "reversed_state's_energy_meV_per_formula_unit": {"r²SCAN+rVV10": 42.6, "r²SCAN": 39.8, "PBEsol": 37.1, "LDA": 39.4}, "r²SCAN+rVV10": {"tetragonal_minimum": "a distorted one, in which only 7% of the Hf and Zr that could have eight bonds keep them", "polarisation_normal_to_the_film_uC_per_cm2": 31.6, "anions'_mean_travel_against_the_cations_A": 0.562, "effective_charge_of_an_anion_over_that_travel_e": -1.95, "images": {"charge_switched_uC_per_cm2": [0.0, 7.3, 15.4, 24.0, 32.5, 45.4, 56.6, 64.6, 69.9, 72.3, 80.1, 90.6, 94.8, 100.2, 106.2], "energy_meV_per_formula_unit": [0.0, 12.1, 37.7, 57.2, 62.8, 57.2, 43.7, 29.5, 22.0, 32.0, 51.7, 62.2, 59.2, 49.8, 42.6], "largest_force_left_eV_per_A": 0.06}}, "top": {"r²SCAN+rVV10": {"a_b_c_A": [5.248, 5.039, 5.056], "angles_deg": [87.7, 87.8, 87.5], "volume_per_cation_site_A3": 33.34, "by_element": {"Sr": {"coordination": 6.4, "bond_A": 2.42, "bader_charge_e": 1.59}, "Hf": {"coordination": 6.3, "bond_A": 2.109, "bader_charge_e": 2.72}, "O": {"coordination": 3.2, "bond_A": 2.112, "bader_charge_e": -1.37}}, "mean_anion_shifts_from_fluorite_A": {"tetragonal_along_a": 0.315, "polar_along_c": 0.122, "antipolar_along_c": 0.127}, "mean_stress_in_the_plane_GPa": -5.3}, "gap_eV": {"r²SCAN+rVV10": 4.48, "HSE06": 5.62}}}, "with the layers changing roles": {"motion": "The spacer layers turn polar as the polar ones turn into spacers. Halfway is the Pbcn structure, or the tetragonal one where the antipolar shift vanishes.", "barrier_meV_per_formula_unit": {"r²SCAN+rVV10": 66.8, "r²SCAN": 58.6, "PBEsol": 59.5, "LDA": 64.6, "HSE06": 49.5}, "polarisation_uC_per_cm2": {"r²SCAN+rVV10": 52.7, "r²SCAN": 50.4, "PBEsol": 52.4, "LDA": 55.0}, "steepest_slope_as_a_field_there_and_back_MV_per_cm": {"r²SCAN+rVV10": [13.4, 9.3], "r²SCAN": [18.6, 8.1], "PBEsol": [14.4, 8.3], "LDA": [13.4, 9.0]}, "reversed_state's_energy_meV_per_formula_unit": {"r²SCAN+rVV10": 34.7, "r²SCAN": 31.2, "PBEsol": 32.2, "LDA": 36.7}, "antipolar_shift_near_halfway_A": {"r²SCAN+rVV10": 0.05, "r²SCAN": 0.05, "PBEsol": 0.05, "LDA": 0.03}, "r²SCAN+rVV10": {"polarisation_normal_to_the_film_uC_per_cm2": 31.4, "anions'_mean_travel_against_the_cations_A": 0.558, "effective_charge_of_an_anion_over_that_travel_e": -1.95, "images": {"charge_switched_uC_per_cm2": [0.0, 7.9, 16.4, 26.1, 37.0, 46.9, 54.1, 59.6, 59.6, 67.0, 78.4, 84.5, 91.0, 98.0, 105.5], "energy_meV_per_formula_unit": [0.0, 10.5, 33.2, 50.8, 55.0, 53.4, 46.4, 42.8, 48.3, 59.1, 67.0, 64.1, 54.8, 41.7, 34.7], "largest_force_left_eV_per_A": 0.06}}, "top": {"r²SCAN+rVV10": {"a_b_c_A": [5.235, 5.032, 5.073], "angles_deg": [87.6, 87.8, 87.7], "volume_per_cation_site_A3": 33.33, "by_element": {"Sr": {"coordination": 6.4, "bond_A": 2.409, "bader_charge_e": 1.59}, "Hf": {"coordination": 6.2, "bond_A": 2.106, "bader_charge_e": 2.73}, "O": {"coordination": 3.2, "bond_A": 2.11, "bader_charge_e": -1.37}}, "mean_anion_shifts_from_fluorite_A": {"tetragonal_along_a": 0.311, "polar_along_c": -0.111, "antipolar_along_c": 0.13}, "mean_stress_in_the_plane_GPa": -5.2}, "gap_eV": {"r²SCAN+rVV10": 4.37, "HSE06": 5.5}}}, "across the cation planes": {"motion": "The threefold oxygens go on through a plane of cations, by the Pbcm structure. That moves charge the opposite way to the other two routes.", "barrier_meV_per_formula_unit": {"r²SCAN+rVV10": 144.0, "r²SCAN": 156.1, "PBEsol": 144.0, "LDA": 140.4, "HSE06": 165.9}, "polarisation_uC_per_cm2": {"r²SCAN+rVV10": 63.8, "r²SCAN": 65.2, "PBEsol": 64.0, "LDA": 63.6}, "steepest_slope_as_a_field_there_and_back_MV_per_cm": {"r²SCAN+rVV10": [18.3, 20.9], "r²SCAN": [18.9, 21.3], "PBEsol": [18.6, 21.5], "LDA": [19.1, 22.5]}, "reversed_state's_energy_meV_per_formula_unit": {"r²SCAN+rVV10": -1.7, "r²SCAN": -1.2, "PBEsol": -1.3, "LDA": -1.6}, "r²SCAN+rVV10": {"polarisation_normal_to_the_film_uC_per_cm2": 38.0, "anions'_mean_travel_against_the_cations_A": 0.647, "effective_charge_of_an_anion_over_that_travel_e": -2.04, "images": {"charge_switched_uC_per_cm2": [0.0, 7.5, 18.4, 32.1, 48.5, 68.9, 85.1, 99.0, 110.7, 120.4, 127.6], "energy_meV_per_formula_unit": [0.0, 9.0, 40.9, 91.1, 132.3, 144.0, 130.8, 89.4, 40.3, 6.9, -1.7], "largest_force_left_eV_per_A": 0.07}}, "top": {"r²SCAN+rVV10": {"a_b_c_A": [5.203, 4.947, 5.002], "angles_deg": [89.3, 88.9, 89.0], "volume_per_cation_site_A3": 32.17, "by_element": {"Sr": {"coordination": 6.1, "bond_A": 2.438, "bader_charge_e": 1.58}, "Hf": {"coordination": 6.3, "bond_A": 2.109, "bader_charge_e": 2.71}, "O": {"coordination": 3.1, "bond_A": 2.102, "bader_charge_e": -1.36}}, "mean_anion_shifts_from_fluorite_A": {"tetragonal_along_a": 0.367, "polar_along_c": 0.64, "antipolar_along_c": 0.637}, "mean_stress_in_the_plane_GPa": -5.5}, "gap_eV": {"r²SCAN+rVV10": 3.93, "HSE06": 5.02}}}}, "easiest_uniform_route": {"r²SCAN+rVV10": "by the tetragonal structure", "r²SCAN": "by the tetragonal structure or with the layers changing roles (within 2 meV)", "PBEsol": "by the tetragonal structure", "LDA": "by the tetragonal structure", "HSE06": "by the tetragonal structure"}, "lowest_free_path_found": {"search": "PET-MAD relaxed 14 paths, towards 3 reversed states. The one that was kept, by its r²SCAN+rVV10 top, began as the route across the cation planes, taken by single rows of oxygen. It has 6 high summits in PET-MAD, of which r²SCAN+rVV10 refined 1.", "barrier_meV_per_formula_unit": {"r²SCAN+rVV10": 29.3, "r²SCAN": 28.6, "PBEsol": 26.5, "LDA": 28.9, "HSE06": 26.7}, "PET-MAD": {"deepest_well_on_the_way_under_both_polar_states_meV_per_formula_unit": 19}, "r²SCAN+rVV10": {"barrier_eV_per_cell": 0.94, "barrier_over_the_lowest_uniform_one": 0.47, "rows_of_oxygen_at_the_top": {"under a fifth of the way": 6, "on their way": 2, "over four fifths of the way": 0}}, "top": {"r²SCAN+rVV10": {"a_b_c_A": [5.173, 5.012, 5.081], "angles_deg": [87.7, 88.3, 88.6], "volume_per_cation_site_A3": 32.88, "by_element": {"Sr": {"coordination": 6.4, "bond_A": 2.428, "bader_charge_e": 1.58}, "Hf": {"coordination": 6.6, "bond_A": 2.115, "bader_charge_e": 2.72}, "O": {"coordination": 3.3, "bond_A": 2.115, "bader_charge_e": -1.36}}, "mean_anion_shifts_from_fluorite_A": {"tetragonal_along_a": 0.331, "polar_along_c": 0.405, "antipolar_along_c": 0.408}, "mean_stress_in_the_plane_GPa": -5.8}, "gap_eV": {"r²SCAN+rVV10": 4.26, "HSE06": 5.39}}}, "changes": {"from": "HfO2 with Sr on 3.12% of the cation sites and compensating vacancies on 1.56% of the O sites, as a (111) film at 0% biaxial strain", "the barrier to uniform reversal by the tetragonal structure, in meV per formula unit": {"r²SCAN+rVV10": -4.9, "r²SCAN": -9.9, "PBEsol": -7.8, "LDA": -4.6, "HSE06": -18.7, "methods_agree_on_the_sign": "yes"}, "the barrier to uniform reversal with the layers changing roles, in meV per formula unit": "Not compared, as the two cases' bands pass by different structures halfway.", "the barrier to uniform reversal across the cation planes, in meV per formula unit": {"r²SCAN+rVV10": -17.7, "r²SCAN": -16.9, "PBEsol": -17.8, "LDA": -18.5, "HSE06": -21.6, "methods_agree_on_the_sign": "yes"}, "the barrier on the lowest free path found, in meV per formula unit": {"r²SCAN+rVV10": -21.5, "r²SCAN": -21.1, "PBEsol": -20.2, "LDA": -21.8, "HSE06": -21.3, "methods_agree_on_the_sign": "yes"}, "the polarisation that reverses by the tetragonal structure, in μC/cm²": {"r²SCAN+rVV10": 3.8, "r²SCAN": 3.6, "PBEsol": 3.5, "LDA": 3.6, "methods_agree_on_the_sign": "yes"}, "the polarisation that reverses across the cation planes, in μC/cm²": {"r²SCAN+rVV10": -2.1, "r²SCAN": -1.9, "PBEsol": -1.7, "LDA": -1.8, "methods_agree_on_the_sign": "yes"}}, "r²SCAN+rVV10_structure_at_the_top_by_the_tetragonal_structure": {"cell_A": [[10.491, 0.231, 0.176], [0.214, 10.074, 0.176], [0.214, 0.231, 10.107]], "fractional_positions": {"Sr": "0.9880 0.9956 0.0027", "Hf": "0.0210 0.0099 0.5109; 0.9850 0.2506 0.2491; 0.9889 0.2578 0.7678; 0.0085 0.5221 0.0051; 0.0126 0.4991 0.5025; 0.9866 0.7509 0.2615; 0.0123 0.7342 0.7429; 0.2326 0.0096 0.2501; 0.2499 0.0127 0.7611; 0.2537 0.2460 0.0031; 0.2538 0.2505 0.5094; 0.2342 0.5111 0.2512; 0.2595 0.5086 0.7667; 0.2676 0.7522 0.0072; 0.2665 0.7575 0.5176; 0.5144 0.0000 0.0084; 0.5042 0.9959 0.5086; 0.4735 0.2317 0.2541; 0.4900 0.2496 0.7517; 0.5119 0.5000 0.0039; 0.4986 0.4905 0.5073; 0.4804 0.7294 0.2568; 0.5016 0.7457 0.7507; 0.7425 0.0141 0.2705; 0.7437 0.0293 0.7635; 0.7408 0.2549 0.0341; 0.7708 0.2538 0.5178; 0.7473 0.5120 0.2853; 0.7531 0.5150 0.7698; 0.7412 0.7444 0.0377; 0.7761 0.7698 0.5378", "O": "0.1336 0.1483 0.1353; 0.1001 0.1450 0.3839; 0.1502 0.1183 0.6267; 0.1180 0.1489 0.8746; 0.0741 0.4041 0.1545; 0.1634 0.3917 0.3976; 0.0923 0.3693 0.6368; 0.1606 0.3959 0.9012; 0.1373 0.6453 0.1258; 0.0997 0.6334 0.3794; 0.1533 0.6200 0.6302; 0.1204 0.6373 0.8795; 0.0889 0.8944 0.1820; 0.1787 0.9016 0.4130; 0.1091 0.8744 0.6456; 0.1682 0.8817 0.8938; 0.3856 0.1051 0.1308; 0.3470 0.1079 0.3860; 0.3984 0.1226 0.6336; 0.3593 0.1151 0.8844; 0.3198 0.3484 0.1646; 0.4154 0.3477 0.4110; 0.3395 0.3661 0.6518; 0.4097 0.3642 0.9068; 0.3880 0.6048 0.1336; 0.3434 0.6117 0.3864; 0.4029 0.6232 0.6343; 0.3675 0.6203 0.8823; 0.3333 0.8528 0.1612; 0.4286 0.8464 0.4139; 0.3559 0.8697 0.6553; 0.4313 0.8565 0.9113; 0.6313 0.1155 0.1350; 0.5966 0.1264 0.3812; 0.6440 0.1521 0.6347; 0.5991 0.1398 0.8851; 0.5757 0.3623 0.1443; 0.6606 0.3852 0.4198; 0.5832 0.4102 0.6764; 0.6685 0.4016 0.9136; 0.6352 0.6091 0.1405; 0.5929 0.6204 0.3837; 0.6575 0.6473 0.6422; 0.6148 0.6465 0.8926; 0.5878 0.8642 0.1538; 0.6737 0.8920 0.4227; 0.6031 0.9027 0.6718; 0.7033 0.9123 0.9288; 0.8721 0.1300 0.1500; 0.8550 0.1142 0.3970; 0.9017 0.1216 0.6440; 0.8423 0.1507 0.8837; 0.8234 0.3671 0.1674; 0.9104 0.3702 0.4044; 0.8358 0.3689 0.6598; 0.9113 0.3992 0.8969; 0.8861 0.6198 0.1435; 0.8465 0.6291 0.3990; 0.9073 0.6151 0.6410; 0.8699 0.6655 0.8927; 0.8335 0.8612 0.1697; 0.9304 0.8571 0.4315; 0.8562 0.8677 0.6952"}}, "run_times": ["tighter r²SCAN+rVV10 relaxations of the phases in our DFT code, 5 runs (95 atoms): 65 to 165 s each on 8 vCPUs (AMD EPYC, Intel Xeon).", "one route's r²SCAN+rVV10 relaxations and elastic bands in our DFT code, with starts and steps from PET-MAD, 4 runs (95 atoms): 849 to 2,390 s each on 8 vCPUs (Intel Xeon).", "a search for paths with PET-MAD, and its r²SCAN+rVV10 saddles in our DFT code, 2 runs (95 atoms): 2,056 to 2,966 s each on 16 vCPUs (AMD EPYC, Intel Xeon).", "r²SCAN+rVV10 single points in our DFT code, with a search for lower electronic states and Bader charges (95 atoms): 3,655 s on 8 vCPUs (Intel Xeon).", "the phases, bands and saddle relaxed again in r²SCAN, in our DFT code, with steps from PET-MAD (95 atoms): 5,548 s on 8 vCPUs (Intel Xeon).", "tighter r²SCAN relaxations of the phases in our DFT code (95 atoms): 239 s on 8 vCPUs (AMD EPYC).", "r²SCAN single points in our DFT code, with a search for lower electronic states (95 atoms): 778 s on 8 vCPUs (AMD EPYC).", "the phases, bands and saddle relaxed again in PBEsol, in our DFT code, with steps from PET-MAD (95 atoms): 1,974 s on 8 vCPUs (AMD EPYC).", "tighter PBEsol relaxations of the phases in our DFT code (95 atoms): 343 s on 8 vCPUs (Intel Xeon).", "PBEsol single points in our DFT code, with a search for lower electronic states (95 atoms): 231 s on 8 vCPUs (Intel Xeon).", "the phases, bands and saddle relaxed again in LDA, in our DFT code, with steps from PET-MAD (95 atoms): 2,284 s on 8 vCPUs (AMD EPYC).", "tighter LDA relaxations of the phases in our DFT code (95 atoms): 248 s on 8 vCPUs (Intel Xeon).", "LDA single points in our DFT code, with a search for lower electronic states (95 atoms): 206 s on 8 vCPUs (AMD EPYC).", "HSE06 single points in our DFT code, with a search for lower electronic states (95 atoms): 11,581 s on 16 vCPUs (Intel Xeon).", "r²SCAN+rVV10 single points in our DFT code, with a search for lower electronic states and Berry phases (95 atoms): 2,453 s on 8 vCPUs (AMD EPYC).", "r²SCAN single points in our DFT code, with a search for lower electronic states and Berry phases (95 atoms): 2,888 s on 8 vCPUs (Intel Xeon).", "PBEsol single points in our DFT code, with a search for lower electronic states and Berry phases (95 atoms): 658 s on 8 vCPUs (AMD EPYC).", "LDA single points in our DFT code, with a search for lower electronic states and Berry phases (95 atoms): 1,152 s on 8 vCPUs (Intel Xeon).", "HSE06 single points in our DFT code, with a search for lower electronic states (95 atoms): 14 s on one H100."]}